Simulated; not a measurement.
{"formula": "WRh5Ga4", "space_group": "P4/mmm", "property": "relaxed structure and formation energy", "method": {"name": "r²SCAN", "program": "dft", "known_error": "On alloys and other crystals with few anions or none in our tests, it missed measured formation enthalpies by 0.05 eV per atom and volumes by 1.5% on average. Its competing phases and elements may have used any of our builds. Put on one zero, their energies agreed within 0.13 meV per atom in nine of ten, but about one magnetic run in fifty ended in another state."}, "notes": ["A learned potential took the relaxation's first steps, and DFT finished it. No distortion of lower symmetry was looked for, except any that an order of spins or orbitals brings, so the crystal may be unstable against one.", "The values with spin–orbit coupling rest on a further run, with no atom moved. All the others leave it out.", "The hull is built from a list of measured and predicted phases of these elements, in the same method. Most of those were relaxed by a learned potential and then loosely by DFT, which in a few left the potential's cell as it was.", "In our tests the cohesive energies of 22 transition metals missed by 0.4 eV per atom on average, and a compound carries its elements' errors in proportion.", "The states at the Fermi level are averaged over about 0.1 eV.", "A label such as Rh1 counts that element's sites, in the structure's order.", "The formation energy is relative to bcc W, fcc Rh and α-Ga.", "Our list of phases has no other structure of this formula, so none was compared."], "values": {"formation_energy_eV_per_atom": -0.593, "energy_above_hull_meV_per_atom": 29, "cohesive_energy_eV_per_atom": 5.25, "band_gap_eV": 0.0, "states_at_fermi_level_per_eV_per_atom": 0.38, "unenhanced_sommerfeld_coefficient_mJ_per_K2_per_mol_of_atoms": 0.89, "density_g_per_cm3": 11.82, "volume_Å3_per_atom": 13.72, "magnetic_order": "none", "formation_energy_with_spin_orbit_eV_per_atom": -0.588, "band_gap_with_spin_orbit_eV": 0.0, "states_at_fermi_level_with_spin_orbit_per_eV_per_atom": 0.38, "dimensions_of_bonding": 3, "is_polar": false, "nearest_neighbours_Å": {"Rh–Ga": 2.59, "W–Rh": 2.75}, "neighbours": {"W": "8 Rh at 2.75 Å and 4 W at 2.88 Å [cuboctahedron]", "Rh1": "8 Ga at 2.59 Å and 4 Rh at 2.88 Å", "Rh2": "4 Ga at 2.60 Å, 4 W at 2.75 Å and 4 Rh at 2.88 Å", "Rh3": "8 Ga (4 at 2.59 and 4 at 2.60 Å) and 4 Rh at 2.88 Å", "Ga1": "8 Rh (4 at 2.59 and 4 at 2.60 Å) and 4 Ga at 2.88 Å", "Ga2": "8 Rh (4 at 2.59 and 4 at 2.60 Å) and 4 Ga at 2.88 Å"}, "shortest_distances_of_other_pairs_Å": {"W–Ga": 3.46}, "lowest_mixture_of_other_formulas": [{"formula": "RhGa", "space_group": "Pm-3m", "share_of_atoms": 0.8, "formation_energy_eV_per_atom": -0.727, "structure_is_from": "the Materials Project"}, {"formula": "WRh2", "space_group": "Pnma", "share_of_atoms": 0.15, "formation_energy_eV_per_atom": -0.264, "structure_is_from": "Alexandria"}, {"formula": "W", "share_of_atoms": 0.05}], "energy_above_that_mixture_meV_per_atom": 29}, "structure": {"cell": {"a": 2.882, "c": 16.528}, "sites": [["W", "1a", 0, 0, 0], ["Rh", "1d", 0.5, 0.5, 0.5], ["Rh", "2h", 0.5, 0.5, 0.1116], ["Rh", "2h", 0.5, 0.5, 0.3057], ["Ga", "2g", 0, 0, 0.2091], ["Ga", "2g", 0, 0, 0.4031]], "relaxed_in": "r²SCAN", "before_relaxation": {"source": "a calculated one from the Alexandria database", "space_group": "P4/mmm", "cell": {"a": 2.912, "c": 16.713}, "sites": [["W", "1a", 0, 0, 0], ["Rh", "1d", 0.5, 0.5, 0.5], ["Rh", "2h", 0.5, 0.5, 0.1105], ["Rh", "2h", 0.5, 0.5, 0.3049], ["Ga", "2g", 0, 0, 0.209], ["Ga", "2g", 0, 0, 0.4026]]}}, "notes_on_the_results": {"notes": ["No lower state came from starting with parallel spins."]}, "run_times": {"relaxation_and_ground_state": ["The learned potential PET-MAD, first guess at the structure, which DFT may not use (10 atoms): 14 s on 4 vCPUs (AMD EPYC).", "r²SCAN single point, 5 runs (10 atoms): from 9 s (288 k-points, light settings) to 17 s (288 k-points, spin-polarised, light settings) on 4 vCPUs (AMD EPYC), summing to 70 s.", "r²SCAN relaxation (10 atoms, 324 k-points, 5 steps): 8 s on 16 vCPUs (AMD EPYC).", "r²SCAN single point with band energies (10 atoms, 392 k-points, bands at 175 k-points): 11 s on 16 vCPUs (AMD EPYC).", "r²SCAN single point with density of states (10 atoms, 162 k-points, 1,296-point k-mesh for the density of states): 22 s on 4 vCPUs (AMD EPYC).", "r²SCAN+SOC single point with density of states (10 atoms, 162 k-points, 1,296-point k-mesh for the density of states): 27 s on 16 vCPUs (Intel Xeon).", "Together these used 19 vCPU-minutes."]}}